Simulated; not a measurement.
{"formula": "BaPd2Ga", "space_group": "P6_3/mmc", "property": "optical response and colour of a metal", "method": {"name": "r²SCAN", "program": "dft", "known_error": "In our tests on 21 metals, its reflectance near 633 nm missed the measured one by 4 percentage points in the median, but by 19 to 28 in copper, TiN and AuAl₂, and in an earlier test by 38 in VN."}, "notes": ["The spectrum is that of independent particles, without local fields or spin–orbit coupling. The free electrons' damping isn't calculated, but taken as 0.1 eV. The transitions between bands are smeared by 0.1 eV, and their lifetimes, which would smooth peaks and dips, are left out.", "A reflectance is a flat surface's at normal incidence, and the colour is that of its mirror reflection in daylight. They and ε are means over polarisations. The film is free-standing and has that mean ε, and the sunlight is AM1.5G. The sphere is far smaller than the wavelength, and a value for a range is a mean over photon energy.", "The lowest plasmon is taken as the first energy at which ε₁ rises through zero with an ε₂ under 2, or under 5 if that zero is sharp. The strongest peak of energy loss can lie far higher. Over 8 eV ε₁ often grazes zero, so the plasmon can be many eV wide, and another zero could have counted. Its energy hasn't been tested against measurement."], "structure": {"cell": {"a": 4.423, "c": 11.172}, "sites": [["Ba", "2c", "1/3", "2/3", 0.25], ["Pd", "4f", "1/3", "2/3", 0.5442], ["Ga", "2a", 0, 0, 0]], "relaxed_in": "r²SCAN", "starting_structure": "a calculated one from the Alexandria database"}, "values": {"unscreened_plasma_energy_of_free_electrons_eV": 4.52, "least_unscreened_plasma_energy_over_polarisations_eV": 1.74, "polarisation_of_plasmon_and_onset": "across c", "lowest_plasmon_eV": 9.62, "interband_onset_eV": null, "reflectance_percent": {"450 nm": 45, "550 nm": 43, "633 nm": 52, "650 nm": 53}, "permittivity_at_633_nm": {"ε1": -3.5, "ε2": 8.6}, "interband_ε2": {"0.5 eV": 61, "0.75 eV": 30, "1 eV": 18, "1.25 eV": 12, "1.5 eV": 7.7, "2 eV": 8.2, "3 eV": 6.4, "5 eV": 4.6}, "plasmonic_quality_−ε1/ε2_at_633_nm": 0.41, "colour_CIELAB": {"L*": 74, "a*": 5, "b*": 2, "C*": 5}, "sunlight_absorbed_by_an_opaque_piece_percent": 39, "daylight_through_a_10_nm_film_percent": 46, "width_of_hyperbolic_range_eV": 0.0, "absorption_of_a_small_sphere_in_water_um2_per_um3": {"400 to 700 nm": 28, "700 to 1350 nm": 6.1}, "mean_interband_ε2_from_800_to_2500_nm": 22}, "ground_state": {"method": "r²SCAN", "program": "dft", "energy_above_hull_meV_per_atom": 23, "magnetic_order": "none"}, "notes_on_the_results": {"notes": ["The free electrons' plasma energy is 4.52 eV (5.4 across c and 1.7 along c). The plasmon is given for light polarised across c, where the crystal conducts best. That polarisation's ε₁ first rises through zero at 6.14 eV, but with an ε₂ of 2.2 that is too damped to count as a plasmon. With such a loss a zero counts only if its width is under a fifth of its energy, and this one's width is 2.24 eV. The lowest zero that is sharp, or has little loss, is the plasmon at 9.62 eV. By axis, the lowest plasmons are: none under 8 eV (a zero at 6.14 eV is too damped) across c and 5.84 eV (a zero at 0.28 eV is too damped) along c.", "For light polarised across c, the ε₂ of the transitions between bands is already over 1 at 0.3 eV, the lowest energy that is looked at, so no onset is given. A clear window, in which it stays under 1 just above the plasmon, is looked for only where the plasmon lies under 5 eV.", "At 633 nm, by axis, ε is −6.6 + 8.6i across c and 2.5 + 8.8i along c. Depending on the polarisation, it reflects 60% across c and 36% along c, a contrast of 25 points by the unrounded values.", "The absorption of a small sphere of it in water has no strong, clear peak between 0.5 and 5 eV, but rises to 92 μm² per μm³ by 5 eV. The sphere's plasmon needs ε₁ near −3.5 and a small ε₂.", "From 1.33 eV to 4.65 eV, ε₁ is negative for one polarisation and positive for another, and that is the widest of several such stretches. But to count as hyperbolic it has to be larger in size than ε₂ in both, and no such range is 0.05 eV wide. Within that stretch it comes nearest at 2.18 eV, where ε is −4.5 + 7.4i across c and 4.3 + 7.2i along c.", "The remaining notes are on the crystal's structure and ground state.", "The crystal lies 23 meV per atom above another structure of this formula, one from Alexandria in space group Pmmn."]}, "run_times": {"this_property": ["r²SCAN single point with independent-particle optics (8 atoms, 400 k-points, 145 bands, k·p interpolation between the k-points): 61 s on 4 vCPUs (AMD EPYC)."]}}